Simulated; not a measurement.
{"material": "amorphous Ti₈₆Ta₁₄ oxide", "family": "optical oxide films and glasses", "design": {"base": "Ti", "second": "Ta", "second_percent": 14, "third": null, "third_percent": 0, "fourth": null, "fourth_percent": 0}, "nominal_atomic_percent": {"O": 67.43, "Ta": 4.56, "Ti": 28.01}, "method": "One cell of this glass, which learned potentials quenched from the melt and DFT then relaxed. One cell's values scatter about the glass's. Springs kept the hot anions from pairing. So fast a quench leaves more disorder than a real glass has, and the composition may really crystallise or unmix. VASP then calculated the cells in r²SCAN+rVV10 at one k-point, without spin. A cell counts as relaxed if no force is over 0.15 eV/Å. A learned potential proposes how the ions follow a strain or a field, and directions in which it slides are pinned. That can leave one cell's modulus a fifth too high. The moduli are Voigt's averages, an upper bound. Neighbours are counted within 1.32 times the cation's usual distance to its three nearest anions, and their means are over the cations. The mean bond length averages each kind of bond's median. The formation energy is from the elements' crystals and molecules, whose runs had their own cutoff and k-meshes, with no correction. The electrons' responses are plain r²SCAN's. The spectrum is of independent electrons on a finer mesh, with the empty bands raised by HSE06's shift. Tauc's line is fitted where α is 30,000 to 200,000 per cm, and no gap is given where it ends well below the cells' lowest transitions. The index is at 633 nm, from ε∞ in a finite field, with that spectrum's dispersion.", "check_against_measurements": {"summary": "Against measurements on dense films and bulk glasses of oxides and oxynitrides, this method's mean error, and its root-mean-square error in a change, were: density 1% low and 5% (45 cases); Young's modulus 18% low and 21% (29 cases); index 1% high and 3% (34 cases); dielectric constant κ 3% low and 37% (76 cases); Tauc gap 13% low and 23% (31 cases, and 1 with no value). Over amorphous materials of all sorts, they were 1% high and 2% for 50 bond lengths, and 1% high and 13% for 53 coordination numbers. No formation energy or thermal conductivity was compared.", "properties": {"density": {"bar": "met", "least_change_taken_as_resolved": "12%"}, "Young's modulus": {"bar": "missed, with an error in a change of 21% (23% among films), against a bar of 11% and 64% for predicting no change", "least_change_taken_as_resolved": "26%"}, "refractive index": {"bar": "missed, with an error in a change of 4.1% among films, against a bar of 3.5% and 19% for predicting no change", "least_change_taken_as_resolved": "7%"}, "dielectric constant κ": {"bar": "missed, with an error in a change of 37% (45% among films), against a bar of 15% and 90% for predicting no change", "least_change_taken_as_resolved": "57%"}, "Tauc gap": {"bar": "missed, with an error in a change of 23%, against a bar of 9% and 39% for predicting no change", "least_change_taken_as_resolved": "26%"}, "mean bond length": {"bar": "missed, with an error in a change of 2.7% among films, against a bar of 2% and 22% for predicting no change", "least_change_taken_as_resolved": "4%"}, "mean coordination number": {"bar": "missed, with an error in a change of 13% (15% among films), against a bar of 10% and 69% for predicting no change", "least_change_taken_as_resolved": "17%"}}}, "atoms_in_the_cell": {"O": 66, "Ta": 4, "Ti": 28}, "density_g_per_cm3": 4.568, "youngs_modulus_gpa": 114.079, "mean_coordination": 5.656, "mean_bond_length_angstrom": 1.944, "formation_energy_ev_per_atom": -3.234, "static_dielectric_constant": 27.96, "refractive_index": 2.389, "tauc_gap_ev": 4.085, "bulk_modulus_gpa": 78.425, "shear_modulus_gpa": 45.357, "electronic_dielectric_constant": 5.371, "hse06_gap_between_levels_at_gamma_ev": 4.228, "failures": [], "structure_from_the_learned_potential": {"cubic_cell_side_angstrom": 10.43, "positions_angstrom": {"O": [[8.877, 6.973, 4.935], [5.36, 3.06, 4.686], [7.347, 8.005, 1.687], [2.54, 5.619, 10.02], [0.247, 9.002, 7.381], [2.963, 10.023, 7.952], [9.835, 4.127, 2.676], [7.921, 3.702, 10.209], [0.148, 6.035, 7.342], [6.71, 6.247, 6.467], [9.923, 1.629, 3.526], [10.334, 5.055, 5.171], [3.838, 2.088, 6.647], [3.689, 4.4, 2.983], [10.11, 6.916, 2.167], [4.61, 0.517, 4.208], [5.441, 10.335, 6.914], [7.667, 5.706, 2.867], [6.817, 0.778, 1.077], [1.151, 7.636, 9.967], [1.863, 9.758, 3.463], [2.225, 4.049, 5.183], [6.302, 3.809, 1.818], [8.143, 9.381, 6.665], [5.833, 2.724, 9.639], [7.104, 1.633, 5.868], [4.118, 3.949, 0.367], [3.818, 8.082, 9.608], [0.211, 4.488, 9.809], [2.76, 2.247, 9.245], [10.087, 9.375, 4.598], [2.615, 4.904, 7.709], [8.108, 4.108, 4.993], [9.553, 9.796, 1.623], [1.62, 6.938, 4.57], [3.39, 8.672, 5.362], [3.934, 1.617, 1.619], [0.989, 2.021, 0.983], [9.698, 1.221, 6.109], [4.895, 7.636, 7.36], [1.691, 0.43, 5.99], [9.288, 8.99, 9.664], [8.576, 4.244, 7.63], [3.721, 9.265, 2.002], [8.51, 6.81, 7.987], [6.509, 7.997, 4.406], [6.543, 8.549, 9.015], [2.004, 1.806, 3.513], [2.262, 7.299, 7.319], [0.235, 0.785, 8.824], [7.76, 10.145, 3.697], [1.705, 10.012, 0.441], [9.509, 6.537, 10.307], [1.149, 2.924, 7.532], [4.783, 0.331, 9.75], [2.358, 7.05, 1.737], [7.186, 5.937, 9.846], [5.207, 6.102, 1.282], [1.598, 4.583, 1.667], [9.051, 1.617, 0.688], [5.093, 5.562, 8.834], [7.983, 0.925, 8.592], [7.568, 2.275, 3.342], [3.776, 5.866, 5.767], [4.408, 7.261, 3.514], [5.693, 5.462, 4.242]], "Ta": [[8.295, 8.809, 4.94], [4.981, 9.435, 8.464], [6.026, 4.52, 0.106], [1.608, 5.669, 6.012]], "Ti": [[5.289, 1.317, 5.685], [6.203, 6.935, 2.733], [10.191, 7.746, 8.652], [7.51, 1.768, 10.092], [0.148, 0.51, 0.192], [3.407, 5.297, 1.491], [8.837, 4.982, 9.26], [4.228, 1.994, 10.356], [8.992, 8.153, 1.006], [0.785, 6.057, 0.619], [2.724, 8.565, 0.603], [9.342, 0.198, 7.589], [9.463, 5.673, 3.453], [2.341, 1.511, 7.418], [5.234, 7.028, 5.494], [8.875, 5.587, 6.396], [0.66, 0.451, 4.411], [3.482, 6.416, 8.552], [2.798, 8.067, 3.677], [2.134, 9.053, 6.69], [8.504, 2.267, 4.998], [6.556, 6.854, 8.262], [6.727, 4.007, 3.59], [1.749, 3.854, 8.947], [0.883, 2.933, 2.464], [3.363, 0.515, 2.921], [3.99, 4.294, 4.733], [8.163, 0.791, 2.274]]}}, "structure_relaxed_by_dft": {"cubic_cell_side_angstrom": 10.429, "positions_angstrom": {"O": [[8.869, 6.977, 4.926], [5.358, 3.083, 4.732], [7.367, 7.998, 1.692], [2.544, 5.628, 10.026], [0.243, 8.995, 7.358], [2.963, 9.979, 7.929], [9.838, 4.124, 2.704], [7.93, 3.699, 10.219], [0.145, 6.011, 7.368], [6.707, 6.287, 6.457], [9.908, 1.626, 3.513], [10.322, 5.054, 5.19], [3.82, 2.059, 6.678], [3.691, 4.384, 2.976], [10.105, 6.913, 2.159], [4.602, 0.527, 4.235], [5.45, 10.329, 6.913], [7.665, 5.697, 2.868], [6.807, 0.816, 1.084], [1.158, 7.639, 9.98], [1.88, 9.74, 3.5], [2.216, 4.039, 5.19], [6.293, 3.801, 1.82], [8.146, 9.389, 6.654], [5.833, 2.726, 9.629], [7.116, 1.643, 5.87], [4.112, 3.943, 0.357], [3.818, 8.079, 9.621], [0.221, 4.488, 9.813], [2.755, 2.229, 9.252], [10.084, 9.38, 4.587], [2.624, 4.901, 7.716], [8.084, 4.135, 5.013], [9.559, 9.8, 1.621], [1.592, 6.958, 4.603], [3.446, 8.612, 5.365], [3.935, 1.615, 1.63], [0.986, 2.018, 0.968], [9.715, 1.243, 6.097], [4.861, 7.62, 7.376], [1.698, 0.414, 5.989], [9.328, 9.012, 9.65], [8.562, 4.248, 7.635], [3.72, 9.265, 2.011], [8.519, 6.822, 7.985], [6.504, 8.0, 4.391], [6.55, 8.538, 9.01], [1.986, 1.787, 3.505], [2.239, 7.295, 7.333], [0.281, 0.771, 8.788], [7.75, 10.149, 3.679], [1.703, 10.02, 0.443], [9.522, 6.546, 10.292], [1.15, 2.934, 7.546], [4.774, 0.328, 9.748], [2.36, 7.052, 1.743], [7.208, 5.931, 9.848], [5.209, 6.092, 1.277], [1.593, 4.584, 1.662], [9.054, 1.608, 0.677], [5.108, 5.559, 8.84], [8.0, 0.931, 8.582], [7.564, 2.291, 3.361], [3.754, 5.878, 5.758], [4.4, 7.252, 3.493], [5.685, 5.478, 4.233]], "Ta": [[8.29, 8.816, 4.925], [4.977, 9.424, 8.464], [6.038, 4.519, 0.106], [1.6, 5.661, 6.032]], "Ti": [[5.287, 1.33, 5.703], [6.199, 6.938, 2.728], [10.213, 7.738, 8.63], [7.514, 1.772, 10.083], [0.145, 0.494, 0.163], [3.406, 5.287, 1.479], [8.848, 4.985, 9.261], [4.23, 1.992, 10.359], [9.005, 8.166, 1.0], [0.788, 6.063, 0.615], [2.726, 8.566, 0.6], [9.348, 0.201, 7.572], [9.458, 5.68, 3.454], [2.314, 1.493, 7.435], [5.195, 7.052, 5.472], [8.848, 5.594, 6.396], [0.653, 0.462, 4.415], [3.492, 6.41, 8.534], [2.783, 8.048, 3.669], [2.135, 9.035, 6.654], [8.51, 2.294, 5.01], [6.554, 6.846, 8.255], [6.719, 4.021, 3.592], [1.763, 3.846, 8.97], [0.882, 2.926, 2.454], [3.373, 0.506, 2.925], [3.977, 4.299, 4.724], [8.168, 0.821, 2.279]]}}, "run_times": ["melt and quench on the learned potential PET-MAD-S 1.6 (with VASP's single points, to correct its pressure), 6 runs (98 to 102 atoms): 5,553 to 7,510 s each on 4 vCPUs (AMD EPYC).", "r²SCAN+rVV10 relaxation in VASP, 6 runs (98 to 102 atoms): 396 to 2,105 s each on 16 vCPUs (AMD EPYC, Intel Xeon).", "r²SCAN response to a field in VASP, 4 runs (98 to 102 atoms): 1,494 to 2,271 s each on 16 vCPUs (AMD EPYC).", "r²SCAN+rVV10 force constants in VASP, 4 runs (98 to 102 atoms): 1,057 to 3,202 s each on 16 vCPUs (AMD EPYC, Intel Xeon).", "r²SCAN+rVV10 elastic constants in VASP, 6 runs (98 to 102 atoms): 1,359 to 3,155 s each on 16 vCPUs (AMD EPYC, Intel Xeon).", "HSE06 levels in VASP, 4 runs (98 to 102 atoms): 183 to 403 s each on 16 vCPUs (AMD EPYC, Intel Xeon).", "r²SCAN optical spectrum in VASP, 4 runs (98 to 102 atoms): 613 to 1,043 s each on 16 vCPUs (AMD EPYC, Intel Xeon)."]}